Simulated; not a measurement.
{"formula": "KSc2F7", "space_group": "Cmmm", "property": "orbital make-up of the electronic states", "method": {"name": "r²SCAN, with Löwdin's projections of the states", "program": "our DFT code", "known_error": "In our tests on 61 crystals, our DFT code and VASP agreed within 0.05 eV on a centre and 1 point on a share nine times in ten, but another choice of orbitals often changes a share by 10 to 60% of itself, and typically moves a centre by 0.1 eV, or by 0.3 for an early metal's d and 0.7 for a metal's p."}, "notes": ["Our DFT code projects the states on free atoms' orbitals, made orthogonal by Löwdin's method, and our own script averages over energy, so counts and shares are approximate.", "A shell's centre is the mean energy of the middle 80% of its filled states, over all its element's atoms, and its marks are the means around their 10% and 90% points. Its count includes its share of the bonds, so a formally empty shell has one too.", "What a shell has below the lowest energy that is counted, as in the 2s bands of N, O and F, is left out, so its count can be short.", "Energies are from the valence-band top, and states are counted down to −12 eV, or −17 for K 3p. A shell may have gaps between its marks, so its centre is a mean and needn't be a level. Weight in a distant band can pull a mark far out, and the centre too.", "The shares of the highest filled and the lowest empty state are means over any states that are degenerate with them. Those within 0.3 eV can differ, since a flatter band nearby can outweigh that state.", "The rest of the states lies in shells that aren't named, such as most elements' outer s, or in no orbital, as between the atoms. Most metals' empty p shells aren't projected on, so their neighbours' counts and shares take in part of that weight.", "The d shell of Sc is wide enough to take in part of the neighbours' states, so its weight in the filled states can be too high.", "The remaining notes are on the crystal's structure and ground state.", "The gap of a halide in r²SCAN is typically 25 to 35% too narrow, by our tests."], "values": {"filled_shells": {"K 3p": {"electrons_per_atom": 6.0, "centre_eV": -9.3, "lower_mark_eV": -9.3, "upper_mark_eV": -9.2}, "Sc 3d": {"electrons_per_atom": 1.0, "centre_eV": -2.37, "lower_mark_eV": -3.2, "upper_mark_eV": -1.0}, "F 2p": {"electrons_per_atom": 5.6, "centre_eV": -1.6, "lower_mark_eV": -2.9, "upper_mark_eV": -0.4}}, "shares_within_0.3_eV_of_the_valence_band_top_percent": {"F 2p": 97, "Sc 3d": 2, "the rest": 1}, "shares_within_0.3_eV_of_the_conduction_band_bottom_percent": {"Sc 3d": 97, "F 2p": 2}, "shares_of_the_highest_filled_state_percent": {"F 2p": 98, "Sc 3d": 2, "the rest": 1}, "shares_of_the_lowest_empty_state_percent": {"Sc 3d": 98, "F 2p": 1}}, "structure": {"cell": {"a": 6.525, "b": 10.59, "c": 4.043}, "sites": [["K", "2a", 0, 0, 0], ["Sc", "4j", 0, 0.3068, 0.5], ["F", "2c", 0.5, 0, 0.5], ["F", "4i", 0, 0.2968, 0], ["F", "8q", 0.1893, 0.1444, 0.5]], "relaxed_in": "r²SCAN", "starting_structure": "a calculated one from the Materials Project"}, "ground_state": {"method": "r²SCAN", "program": "our DFT code", "energy_above_hull_meV_per_atom": 0, "magnetic_order": "none"}, "notes_on_the_results": {"notes": ["The highest energy at which K 3p holds most of the states is −9.15 eV, and the next band begins 5.40 eV above that."]}, "run_times": {"this_property": ["Our DFT code, r²SCAN single point with density of states (10 atoms, 150 k-points, 1,400-point k-mesh for the density of states): 9 s on 16 vCPUs (AMD EPYC)."]}}